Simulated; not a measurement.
{"material": "amorphous SiO₂/largely crystalline HfO₂ with an oxide layer of Eu, at 3.6×10¹⁴ cations/cm²", "family": "thinner and thicker dipole layers between amorphous silica and largely crystalline hafnia", "design": {"dopant": "Eu", "codopant": null, "share": 50, "cations": 4}, "added_cations_1e14_per_cm2": {"Eu": 3.63}, "method": "Learned potentials made this structure. NEP89 quenched the two films, and PET-MAD relaxed them, and then, with every mass set to 25 u, melted the middle of the stack at 5000 K, held it at 3200 K for 4.5 ps, cooled it to 1400 K in 9 ps and then to 100 K, and relaxed it. r²SCAN in VASP at 420 eV (PAW, Γ point, dipole correction) then relaxed it for up to 12 steps, towards 0.12 eV/Å. Atoms tagged 0 stayed where the potentials put them, and those tagged 2 moved as one body. A threshold shift is the vacuum step of a blank, which is the same stack with a layer of HfO₂, less this stack's. The learned potential is poor for open 4f shells, so it melted Y in place of Eu, and only the DFT relaxation tells the two apart. There Eu is trivalent, with its 4f electrons held in the core, so their levels are left out of the gap. Our DFT code has no PAW file of Eu, Gd or Yb with 4f in the core, so VASP calculated these cells. The undoped ones are our DFT code's. The blank's layer has as many cations as this one. What HSE06 adds to the blank is taken from a blank with eight. No cell was tested for whether bonds still join the silica to the hafnia.", "check_against_measurements": "At this dose the method failed its check. With La, Al and Y, mean shifts from the blank were 0.165 V off, where predicting no shift gives 0.166, though the three came out in the measured order. From the stack with no layer, which wasn't the check's zero, they were 0.05 V off. The measured values were interpolated or scaled from other doses, and the other elements and quantities are unchecked at this one. No measured shift was compared for Eu.", "limits": "There is no silicon channel, gate metal or fixed charge, and the layer was put at the interface by hand. The potentials have no explicit long-range electrostatics. PET-MAD's energies favour large dipoles more than r²SCAN's do, so it probably exaggerates differences between layers. The slab's free faces can set its gap. The melt's height is fixed by an assumed volume for each oxide, which the added thickness mostly repeats.", "note": "This is one small glass. Its step scatters from glass to glass by 0.6 to 1.2 V, depending on the layer, so only the mean of many is a prediction. A state's shares are of its weight inside VASP's PAW spheres, and another division would give other shares.", "zero_of_the_shifts": "The blank only adds HfO₂ to HfO₂, which should shift nothing, yet its vacuum step lies 0.21 ± 0.05 V from that of the stack with no layer, for an unknown cause. So the zero of these shifts is unsure by about that much, and those from the blank were mostly more negative than the measured ones.", "threshold_shift_of_all_cells_V": {"mean": -0.26, "standard_error": 0.078, "cells": 127, "mean_from_the_stack_with_no_layer": -0.049}, "r2SCAN": {"vacuum_step_hafnia_less_silica_eV": -2.021, "slab_gap_eV": 3.413, "highest_filled_state_shares": {"Si": 0.0, "O": 0.96, "Hf": 0.01, "Eu": 0.03}, "lowest_empty_state_shares": {"Si": 0.0, "O": 0.13, "Hf": 0.86, "Eu": 0.0}, "threshold_shift_V": 1.333, "largest_force_left_eV_per_angstrom": 0.247, "dopants": {"Eu": {"effective_coordination_number": 5.79, "oxygen_bond_angstrom": 2.325, "share_of_its_oxygens_on_Si": 0.35, "share_of_its_oxygens_on_Hf": 0.7}}, "Si_O_Si_bridges": 43, "oxygens_on_one_Si": 10, "O_O_bonds": 0}, "structure_from_the_learned_potentials": {"cell_angstrom": [10.5, 10.5, 28.0], "elements": "Si O O O O O O O O O Si O Si O O Si Si Si O O O O Si O O O O O Si O O Si O O O Si Si O O O O O O O O Si O Si O O Si Si Si O Si Si Si Si O O Si O O Si O O O Si O O Si O O O Hf Hf Hf O O Hf Hf O O O O Hf O O O Hf O O Hf O O O Hf O O Hf Hf Hf O Hf O O O O Hf O Hf O O O Hf Hf O O O O Hf O Hf O Hf O O O O Hf O O O O O O O Hf O O O O Hf Hf Eu O Eu O O Eu O O Eu O", "tags": "1011111110001011000010010010010011111100010010001011111110001100110001112112111111112222111212121212212112212222211121222121221212221121112112221111111111", "positions_angstrom": [[6.727, 3.814, 11.369], [1.604, 3.578, 8.633], [9.095, 1.581, 9.733], [8.53, 0.665, 12.524], [6.092, 3.863, 12.875], [7.953, 10.094, 10.187], [5.496, 0.295, 13.183], [5.876, 4.525, 10.177], [5.239, 9.58, 10.838], [5.848, 6.997, 8.996], [1.526, 3.075, 7.1], [8.261, 9.441, 5.368], [8.194, 1.052, 11.043], [1.726, 1.472, 7.034], [10.07, 6.413, 11.597], [0.983, 6.944, 11.003], [8.939, 3.014, 6.015], [4.393, 4.19, 7.042], [9.164, 0.213, 7.492], [5.529, 4.785, 5.983], [2.682, 10.324, 10.062], [5.599, 0.946, 6.197], [9.341, 0.075, 5.874], [5.904, 0.698, 17.349], [7.541, 5.536, 7.553], [2.897, 3.779, 6.436], [1.63, 5.488, 15.821], [0.413, 10.182, 5.612], [8.28, 0.438, 8.812], [2.013, 7.276, 12.171], [4.138, 5.215, 8.274], [7.196, 8.347, 6.001], [9.786, 4.73, 9.508], [6.819, 8.56, 13.016], [0.714, 8.293, 10.121], [10.294, 1.912, 14.436], [1.896, 9.054, 9.348], [10.055, 0.346, 14.834], [1.435, 9.415, 7.852], [3.192, 10.084, 5.964], [8.231, 4.339, 5.311], [8.789, 2.594, 14.359], [5.116, 2.912, 7.738], [6.744, 0.899, 8.527], [8.285, 6.795, 9.803], [7.1, 5.345, 5.993], [7.702, 2.66, 7.038], [7.386, 6.855, 8.497], [3.299, 8.156, 9.365], [7.171, 6.848, 5.313], [0.838, 4.342, 9.801], [4.926, 5.769, 9.641], [1.592, 3.053, 12.45], [7.016, 2.246, 11.082], [4.131, 9.57, 9.681], [9.028, 5.634, 10.629], [5.467, 9.327, 12.465], [1.708, 10.411, 6.596], [7.702, 8.119, 7.53], [9.097, 1.572, 5.223], [2.581, 4.831, 14.615], [3.52, 5.912, 13.762], [4.488, 10.1, 8.193], [6.295, 1.896, 7.335], [1.589, 5.765, 10.059], [3.087, 2.608, 12.178], [5.653, 8.899, 6.018], [4.717, 10.113, 6.584], [10.487, 3.394, 6.526], [0.71, 1.88, 13.126], [3.559, 6.866, 12.439], [4.217, 6.217, 11.064], [4.717, 5.958, 22.777], [9.086, 6.248, 18.383], [5.546, 5.988, 17.235], [6.156, 9.461, 21.25], [10.182, 2.299, 17.42], [1.525, 4.317, 13.486], [6.804, 7.677, 17.157], [7.531, 0.792, 18.616], [5.234, 9.226, 17.304], [1.172, 9.471, 19.249], [6.285, 2.537, 19.049], [6.548, 5.94, 19.114], [2.275, 5.96, 22.726], [0.905, 2.46, 21.245], [9.968, 9.46, 22.777], [5.041, 0.711, 20.959], [4.267, 4.549, 17.89], [5.263, 2.668, 17.185], [8.869, 9.526, 18.376], [10.29, 7.71, 20.962], [7.014, 7.745, 14.84], [5.042, 7.709, 20.963], [4.287, 8.258, 12.834], [10.291, 4.211, 20.961], [9.885, 9.734, 16.517], [2.275, 2.461, 22.718], [8.081, 4.722, 11.562], [8.821, 4.209, 22.354], [6.158, 2.46, 21.255], [8.035, 4.35, 18.677], [9.968, 5.96, 22.776], [7.944, 7.813, 18.774], [8.636, 1.054, 16.892], [5.041, 4.209, 20.962], [2.317, 0.708, 20.763], [0.796, 0.569, 17.266], [0.906, 5.961, 21.251], [2.275, 9.464, 22.723], [3.569, 4.208, 22.351], [7.526, 2.463, 22.733], [7.569, 4.206, 20.77], [5.611, 9.079, 15.411], [2.532, 4.077, 18.705], [10.239, 5.991, 16.462], [7.569, 0.716, 20.77], [1.107, 2.572, 19.024], [7.568, 7.71, 20.769], [4.716, 9.459, 22.774], [3.569, 0.708, 22.348], [8.81, 2.466, 18.992], [6.155, 5.959, 21.252], [3.433, 2.199, 18.017], [3.57, 7.708, 22.352], [7.526, 9.464, 22.723], [6.376, 9.416, 19.134], [2.319, 4.212, 20.764], [1.45, 5.737, 18.845], [8.82, 7.71, 22.353], [9.969, 2.459, 22.774], [10.29, 0.71, 20.959], [8.736, 6.158, 15.203], [3.602, 3.666, 15.153], [4.716, 2.458, 22.777], [4.192, 7.389, 17.622], [0.507, 2.697, 15.661], [2.223, 0.62, 18.62], [7.526, 5.961, 22.725], [3.37, 9.792, 17.762], [8.354, 9.083, 15.429], [2.318, 7.71, 20.768], [0.906, 9.46, 21.249], [8.822, 0.71, 22.353], [7.589, 0.544, 14.403], [0.358, 7.934, 16.823], [7.372, 4.213, 14.746], [6.077, 2.375, 15.314], [9.566, 4.211, 17.241], [2.136, 7.797, 18.314], [0.795, 3.45, 11.117], [5.988, 6.014, 15.271], [4.624, 2.351, 13.55], [6.801, 4.205, 17.072]]}, "structure_after_r2SCAN": {"cell_angstrom": [10.5, 10.5, 28.0], "elements": "Si O O O O O O O O O Si O Si O O Si Si Si O O O O Si O O O O O Si O O Si O O O Si Si O O O O O O O O Si O Si O O Si Si Si O Si Si Si Si O O Si O O Si O O O Si O O Si O O O Hf Hf Hf O O Hf Hf O O O O Hf O O O Hf O O Hf O O O Hf O O Hf Hf Hf O Hf O O O O Hf O Hf O O O Hf Hf O O O O Hf O Hf O Hf O O O O Hf O O O O O O O Hf O O O O Hf Hf Eu O Eu O O Eu O O Eu O", "tags": "1011111110001011000010010010010011111100010010001011111110001100110001112112111111112222111212121212212112212222211121222121221212221121112112221111111111", "positions_angstrom": [[6.799, 3.782, 11.259], [1.604, 3.578, 8.633], [9.08, 1.596, 9.725], [8.704, 0.617, 12.46], [6.161, 3.865, 12.741], [7.982, 10.057, 10.163], [5.841, -0.055, 12.99], [6.016, 4.508, 10.049], [5.352, 9.28, 10.709], [5.848, 6.997, 8.996], [1.526, 3.075, 7.1], [8.261, 9.441, 5.368], [8.239, 0.994, 11.026], [1.726, 1.472, 7.034], [10.127, 6.393, 11.58], [1.048, 6.956, 11.012], [8.939, 3.014, 6.015], [4.393, 4.19, 7.042], [9.164, 0.213, 7.492], [5.529, 4.785, 5.983], [2.794, 10.238, 10.104], [5.599, 0.946, 6.197], [9.341, 0.075, 5.874], [6.533, 0.362, 16.981], [7.541, 5.536, 7.553], [2.897, 3.779, 6.436], [2.286, 4.893, 16.077], [0.413, 10.182, 5.612], [8.28, 0.438, 8.812], [2.11, 7.075, 12.212], [4.138, 5.215, 8.274], [7.196, 8.347, 6.001], [9.815, 4.73, 9.469], [7.038, 8.084, 12.696], [0.782, 8.365, 10.238], [10.793, 1.547, 14.137], [1.93, 9.046, 9.342], [10.692, -0.044, 14.457], [1.435, 9.415, 7.852], [3.192, 10.084, 5.964], [8.231, 4.339, 5.311], [9.328, 2.278, 14.298], [5.116, 2.912, 7.738], [6.744, 0.899, 8.527], [8.279, 6.766, 9.813], [7.1, 5.345, 5.993], [7.702, 2.66, 7.038], [7.386, 6.855, 8.497], [3.288, 8.077, 9.272], [7.171, 6.848, 5.313], [0.885, 4.424, 9.755], [4.97, 5.726, 9.602], [1.849, 3.061, 12.306], [7.006, 2.158, 11.124], [4.187, 9.434, 9.629], [9.08, 5.626, 10.603], [5.714, 8.979, 12.299], [1.708, 10.411, 6.596], [7.702, 8.119, 7.53], [9.097, 1.572, 5.223], [3.011, 4.474, 14.587], [3.716, 5.747, 13.797], [4.488, 10.1, 8.193], [6.295, 1.896, 7.335], [1.588, 5.88, 9.914], [3.354, 2.769, 11.923], [5.653, 8.899, 6.018], [4.717, 10.113, 6.584], [10.487, 3.394, 6.526], [1.082, 1.705, 12.756], [3.674, 6.686, 12.45], [4.259, 6.058, 11.043], [5.372, 5.599, 22.377], [9.626, 5.882, 17.934], [6.111, 5.638, 16.926], [6.811, 9.102, 20.85], [10.747, 1.883, 17.044], [1.77, 4.124, 13.58], [7.36, 7.327, 16.791], [8.151, 0.401, 18.237], [5.811, 8.886, 16.99], [1.775, 9.134, 18.865], [6.916, 2.212, 18.667], [7.163, 5.578, 18.743], [2.93, 5.601, 22.326], [1.56, 2.101, 20.845], [10.623, 9.101, 22.376], [5.696, 0.352, 20.559], [4.801, 4.231, 17.568], [5.8, 2.331, 16.872], [9.456, 9.125, 17.959], [10.945, 7.351, 20.562], [7.536, 7.395, 14.514], [5.697, 7.35, 20.563], [4.448, 8.061, 12.796], [10.946, 3.852, 20.561], [10.477, 9.338, 16.075], [2.93, 2.102, 22.318], [8.194, 4.629, 11.542], [9.476, 3.85, 21.954], [6.814, 2.101, 20.855], [8.575, 3.908, 18.297], [10.623, 5.6, 22.376], [8.52, 7.453, 18.382], [9.212, 0.622, 16.507], [5.696, 3.85, 20.562], [2.972, 0.349, 20.363], [1.339, 0.16, 16.923], [1.562, 5.602, 20.85], [2.93, 9.105, 22.323], [4.224, 3.849, 21.951], [8.181, 2.104, 22.332], [8.224, 3.846, 20.37], [6.228, 8.825, 15.109], [2.962, 3.811, 18.115], [10.686, 5.605, 16.184], [8.224, 0.356, 20.37], [1.673, 2.227, 18.606], [8.223, 7.351, 20.369], [5.371, 9.1, 22.374], [4.224, 0.349, 21.948], [9.386, 2.044, 18.609], [6.81, 5.6, 20.852], [3.992, 1.869, 17.646], [4.225, 7.349, 21.952], [8.181, 9.104, 22.323], [6.987, 9.056, 18.752], [2.974, 3.852, 20.364], [1.93, 5.429, 18.699], [9.476, 7.35, 21.953], [10.624, 2.1, 22.374], [10.945, 0.35, 20.558], [9.227, 5.804, 14.911], [4.066, 3.296, 14.912], [5.372, 2.098, 22.377], [4.794, 7.07, 17.259], [1.147, 2.247, 15.344], [2.788, 0.293, 18.235], [8.181, 5.602, 22.325], [3.986, 9.497, 17.42], [8.909, 8.698, 15.055], [2.974, 7.35, 20.368], [1.561, 9.101, 20.849], [9.477, 0.35, 21.953], [7.858, 0.236, 14.397], [0.893, 7.508, 16.388], [7.846, 3.924, 14.342], [6.487, 2.072, 14.971], [10.13, 3.797, 16.925], [2.691, 7.42, 17.915], [0.921, 3.67, 11.156], [6.459, 5.726, 14.971], [4.941, 2.043, 13.161], [7.338, 3.862, 16.7]]}, "run_times": ["melt and quench of 2 cells with the learned potential PET-MAD, 64 runs (154 atoms): 1,886 to 5,614 s each on 4 vCPUs (AMD EPYC, Intel Xeon).", "r²SCAN relaxation in VASP, 127 runs (154 atoms): 874 to 3,984 s each on 16 vCPUs (AMD EPYC, Intel Xeon).", "HSE06 single point in VASP, 4 runs (154 atoms): 1,485 to 1,872 s each on 16 vCPUs (AMD EPYC, Intel Xeon)."]}